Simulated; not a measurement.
{"formula": "TaO2", "space_group": "I4_1/a", "property": "lattice thermal conductivity", "of": {"temperature_K": 300}, "method": {"name": "the phonons' Boltzmann equation with three-phonon, four-phonon and isotope scattering, and wave-like tunnelling between branches, on forces from r²SCAN", "program": "The DFT code, phono3py 4.13 and FourPhonon 1.3, with our own scripts for the force constants", "known_error": "In our test of r²SCAN near 300 K on 44 crystals that are bonded in three dimensions, it lay typically 13% above single crystals' measured values and 50% above polycrystals', and one in ten was off by a factor of 2."}, "notes": ["The conductivity is a mean over directions, for the perfect lattice as it is at 0 K, whether or not that survives to this temperature.", "The force constants were fitted to the forces in 36 randomly displaced supercells, with Born charges found by perturbation theory with r²SCAN.", "The strongest bonds set the cubic forces' share, which says little of a loosely held atom.", "The carriers' medians are weighted by the heat that each mode carries, and that of the free path needn't be the product of the other two. These medians follow whichever modes still carry the heat, so more scattering can raise them.", "Branches are counted from the lowest at each wavevector.", "The phonons' mesh has 90 wavevectors, and a listed mode's share of the heat is that of all its equivalent wavevectors together. The modes nearest Γ also stand for the longer waves that the mesh misses, so their shares, and those of the lowest frequencies, depend on the mesh.", "Tunnelling between branches is in the conductivity, and is left out of the shares of the heat and of the medians.", "This cell is nearly made up of copies of a smaller one, whose branches it folds together, so tunnelling's share isn't settled. In our test, on structures that a learned potential relaxed and with its forces, practically pure MgO, Si and AlN in cells of 16 to 64 atoms got 11 to 25% less conductivity than in their own cells, and up to 22% of it counted as tunnelling, against under 1%.", "An element's sites are numbered in the order in which the structure lists them.", "Wavevectors q are in the reciprocal axes of the conventional cell. After ≡ comes the shortest equivalent one.", "The values leave out spin–orbit coupling."], "values": {"conductivity_W_per_m_K": 5.9, "conductivity_by_axis_W_per_m_K": {"a": 5.4, "b": 5.4, "c": 6.9}, "isotopically_pure_conductivity_W_per_m_K": 5.9, "conductivity_in_100_nm_grains_W_per_m_K": 4.5, "conductivity_by_axis_within_one_100_nm_grain_W_per_m_K": {"a": 4.1, "b": 4.1, "c": 5.2}, "frequency_below_which_heat_is_carried_in_100_nm_grains_cm-1": {"50%": 83, "90%": 249}, "percent_of_heat_by_the_lowest_three_branches_in_100_nm_grains": 35, "lattice_thermal_diffusivity_mm2_per_s": 2.2, "isochoric_heat_capacity_MJ_per_m3_K": 2.73, "heat_carriers": {"median_free_path_nm": 25, "median_speed_km_per_s": 2.7, "median_lifetime_ps": 7.0, "percent_of_heat_capacity_that_carries_half_the_heat": 1.1}, "frequency_below_which_heat_is_carried_cm-1": {"50%": 70, "90%": 220}, "percent_of_heat_by_frequency_cm-1": {"0 to 50": 35, "50 to 100": 36, "100 to 150": 12, "150 to 200": 5, "200 to 250": 4, "250 to 300": 3, "over 300": 5}, "percent_of_heat_by_branch": {"1": 27, "2": 16, "3": 6, "4": 5, "5": 1, "6": 2, "7 to 144": 43}, "modes_that_carry_the_most_heat": [{"branch": 1, "at": "q = (1/3, 0, 1/5)", "equivalent_wavevectors": 8, "frequency_cm-1": 40, "speed_km_per_s": 2.9, "lifetime_ps": 34, "percent_of_heat": 6.4}, {"branch": 2, "at": "q = (1/3, 0, 0)", "equivalent_wavevectors": 4, "frequency_cm-1": 24, "speed_km_per_s": 2.9, "lifetime_ps": 69, "percent_of_heat": 5.8}, {"branch": 1, "at": "q = (1/3, 0, 0)", "equivalent_wavevectors": 4, "frequency_cm-1": 19, "speed_km_per_s": 2.3, "lifetime_ps": 100, "percent_of_heat": 5.5}, {"branch": 3, "at": "q = (1/3, 0, 0)", "equivalent_wavevectors": 4, "frequency_cm-1": 53, "speed_km_per_s": 5.7, "lifetime_ps": 10, "percent_of_heat": 3.5}, {"branch": 4, "at": "q = (1/3, 1/3, 0)", "equivalent_wavevectors": 4, "frequency_cm-1": 65, "speed_km_per_s": 5.1, "lifetime_ps": 12, "percent_of_heat": 3.1}, {"branch": 1, "at": "q = (1/3, 1/3, 1/5)", "equivalent_wavevectors": 8, "frequency_cm-1": 47, "speed_km_per_s": 3.0, "lifetime_ps": 16, "percent_of_heat": 2.8}, {"branch": 1, "at": "q = (0, 0, 1/5)", "equivalent_wavevectors": 2, "frequency_cm-1": 35, "speed_km_per_s": 3.0, "lifetime_ps": 38, "percent_of_heat": 2.8}, {"branch": 2, "at": "q = (0, 0, 1/5)", "equivalent_wavevectors": 2, "frequency_cm-1": 35, "speed_km_per_s": 3.0, "lifetime_ps": 38, "percent_of_heat": 2.8}], "heat_capacity_weighted_anharmonic_linewidth_percent_of_frequency": 2.4, "cubic_forces_at_classical_thermal_displacements_percent_of_harmonic": 15, "four_phonon_percent_of_heat_carrying_phonons_scattering": 5, "tunnelling_percent_of_conductivity": null}, "structure": {"origin_choice": 2, "cell": {"a": 13.748, "c": 5.946}, "sites": [["Ta", "16f", 0.1152, 0.1244, 0.4745], ["Ta", "16f", 0.1252, 0.3834, 0.2236], ["O", "16f", 0.0121, 0.3742, 0.9901], ["O", "16f", 0.0263, 0.3756, 0.503], ["O", "16f", 0.1249, 0.0246, 0.7488], ["O", "16f", 0.125, 0.012, 0.2574]], "relaxed_in": "r²SCAN", "starting_structure": "a calculated one from the Open Quantum Materials Database"}, "ground_state": {"method": "r²SCAN", "program": "dft", "energy_above_hull_meV_per_atom": 44, "magnetic_order": "none"}, "notes_on_the_results": {"notes": ["The conductivity would be 4% higher without four-phonon scattering, and 1% lower in the relaxation-time approximation.", "Our own correction for the longest sound waves, which phono3py's mesh samples poorly, gives 13% of the conductivity.", "The grains' walls are taken to scatter every phonon. The conductivity in grains includes 0.96 W/(m K) of tunnelling, which was calculated again with the walls' scattering added to the modes' widths. The values by axis within one grain include tunnelling.", "Tunnelling isn't calculated again for the mean values without four-phonon scattering and with one isotope of each element, but is held at 0.96 W/(m K).", "By the fitted force constants, the lowest optical mode at Γ is 58 cm⁻¹, moving the atoms mostly perpendicular to c, with 94% of its kinetic energy on Ta (51% on Ta1 and 43% on Ta2); and the lowest mode of the waves that double the cell, at the zone-boundary point q = (0, 0, 1) ≡ (1, 0, 0), is 46 cm⁻¹, moving the atoms mostly perpendicular to c, with 90% of its kinetic energy on Ta (48% on Ta1 and 42% on Ta2). A mode can be low because its atoms are heavy, so these shares needn't show which atom is held most loosely.", "A separate calculation of its harmonic spectrum, by frozen waves, found no imaginary mode at its own wavevectors.", "The remaining notes are on the crystal's structure and ground state.", "At its size, the gap in r²SCAN is typically 20 to 40% too narrow, by our tests, and can be under half the real one."]}, "run_times": {"this_property": ["Drawing of randomly displaced supercells: 4 s on 4 vCPUs (AMD EPYC).", "r²SCAN single point, 40 runs: from 23 s (144 atoms, 4 k-points) to 3.5 min (240 atoms, 9 k-points) on 16 vCPUs (AMD EPYC), summing to 40 min.", "r²SCAN DFPT permittivity and Born charges with their ground state (48 atoms, 48 k-points, further k-points of its own for the field's response): 85 s on 16 vCPUs (AMD EPYC).", "phono3py and FourPhonon, phonon Boltzmann transport with three-phonon scattering and randomly sampled four-phonon processes, after a fit of force constants to given forces (48 atoms, 90 three-phonon q-points): 7.7 min on 16 vCPUs (Intel Xeon).", "Together these used 13 vCPU-hours."]}}